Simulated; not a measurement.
{"formula": "NdFeSi2", "space_group": "Cmcm", "property": "magnetic moments under pressure", "method": {"name": "r²SCAN, from cells of slightly less and more volume with the shape and atoms relaxed, at 0 K", "program": "our DFT code", "known_error": "In our tests of r²SCAN on three strongly magnetic metals, the net moment's fall with pressure was within 12% of the measured one in two of them, but three times too small in YFe₂, and in 29 crystals whose d ln m/d ln V was 1 or more, another meta-GGA found no magnetic order in half, and typically differed by a factor of two in the rest; none of those tests used our PAW files with 4f in the core."}, "notes": ["The remaining notes are on the crystal's structure and ground state.", "A real form can lie above another if it is made at high pressure or temperature. DFT can also misrank two forms, as r²SCAN puts rutile above anatase, and hcp Co above bcc.", "Nd is calculated as trivalent, with its 4f electrons held in the core, so their moment and levels are left out. Its PAW file is pslibrary's, regenerated with an added f projector that was set by agreement with VASP.", "r²SCAN puts the magnetic metals Cr, Fe and Co too low in energy beside many of their compounds, so one that has been made can seem unstable, most of all where that element is among its competing phases.", "r²SCAN can give a metal moments that are too large, or that the real one lacks, and can choose the wrong order."], "caution": "The crystal's structure or ground state is in some doubt; see the notes after the results.", "structure": {"cell": {"a": 4.12, "b": 17.057, "c": 4.04}, "sites": [["Nd", "4c", 0, 0.1042, 0.25], ["Fe", "4c", 0, 0.7495, 0.25], ["Si", "4c", 0, 0.318, 0.25], ["Si", "4c", 0, 0.4633, 0.25]], "relaxed_in": "r²SCAN", "starting_structure": "a measured one from the Crystallography Open Database"}, "values": {"log_moment_slope_with_log_volume": 1.46, "hydrostatic_bulk_modulus_GPa": 104}, "ground_state": {"method": "r²SCAN", "program": "our DFT code", "energy_above_hull_meV_per_atom": 6, "magnetic_order_without_4f_moments": "antiferromagnetic"}, "notes_on_the_results": {"notes": ["With 2% less and more volume (steps of 0.02 in ln V), and the shape and atoms relaxed, in the same magnetic order, the pressure changes by +2.17 and −1.98 GPa, which is a bulk modulus of 104 GPa. Each 1% of volume changes a by 0.36%, b by 0.32% and c by 0.32%.", "The integral of the spin density's size, which is 0.66 μB per atom, changes by −3.02% when squeezed and by +2.81% when stretched, so d ln m/d ln V is 1.46.", "The remaining notes are on the crystal's structure and ground state.", "The crystal lies 6 meV per atom above another structure of this formula, one built by analogy with a form of SmFeSi₂, in space group P2_1/m.", "In its magnetic order, a distortion strains the crystal by up to 0.9%, which is averaged out in the structure that is given."]}, "run_times": {"this_property": ["Our DFT code, r²SCAN relaxation in a fixed cell, 9 runs (16 atoms, 350 k-points, spin-polarised): from 1.9 min (2 steps) to 2.9 min (5 steps) on 16 vCPUs (AMD EPYC), summing to 21 min."]}}